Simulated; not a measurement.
{"formula": "Ba3Cu4Si2", "space_group": "C2/m", "property": "relaxed structure and formation energy", "method": {"name": "r²SCAN", "program": "dft", "known_error": "On alloys and other crystals with few anions or none in our tests, it missed measured formation enthalpies by 0.05 eV per atom and volumes by 1.5% on average. Its competing phases and elements may have used any of our builds. Put on one zero, their energies agreed within 0.13 meV per atom in nine of ten, but about one magnetic run in fifty ended in another state."}, "notes": ["A learned potential took the relaxation's first steps, and DFT finished it. No distortion of lower symmetry was looked for, except any that an order of spins or orbitals brings, so the crystal may be unstable against one.", "The hull is built from a list of measured and predicted phases of these elements, in the same method. Most of those were relaxed by a learned potential and then loosely by DFT, which in a few left the potential's cell as it was.", "In our tests the cohesive energies of 22 transition metals missed by 0.4 eV per atom on average, and a compound carries its elements' errors in proportion.", "The states at the Fermi level are averaged over about 0.1 eV.", "A label such as Ba1 counts that element's sites, in the structure's order.", "The formation energy is relative to bcc Ba, fcc Cu and diamond Si.", "Our list of phases has no other structure of this formula, so none was compared."], "structure": {"cell": {"a": 11.543, "b": 4.227, "c": 9.061, "beta": 99.73}, "sites": [["Ba", "2a", 0, 0, 0], ["Ba", "4i", 0.3888, 0, 0.612], ["Cu", "4i", 0.1277, 0, 0.6981], ["Cu", "4i", 0.2644, 0, 0.9374], ["Si", "4i", 0.3065, 0, 0.2083]], "relaxed_in": "r²SCAN", "before_relaxation": {"source": "a calculated one from the Alexandria database", "space_group": "C2/m", "cell": {"a": 11.657, "b": 4.235, "c": 9.148, "beta": 100.46}, "sites": [["Ba", "2a", 0, 0, 0], ["Ba", "4i", 0.3882, 0, 0.614], ["Cu", "4i", 0.1236, 0, 0.6935], ["Cu", "4i", 0.2652, 0, 0.9356], ["Si", "4i", 0.3055, 0, 0.2079]]}}, "values": {"formation_energy_eV_per_atom": -0.233, "energy_above_hull_meV_per_atom": 47, "cohesive_energy_eV_per_atom": 3.68, "band_gap_eV": 0.0, "states_at_fermi_level_per_eV_per_atom": 0.42, "unenhanced_sommerfeld_coefficient_mJ_per_K2_per_mol_of_atoms": 1.0, "density_g_per_cm3": 5.51, "volume_Å3_per_atom": 24.21, "magnetic_order": "none", "dimensions_of_bonding": 3, "is_polar": false, "nearest_neighbours_Å": {"Cu–Si": 2.35, "Ba–Cu": 3.2}, "neighbours": {"Ba1": "8 Cu (2 at 3.20, 2 at 3.32 and 4 at 3.42 Å), 6 Si (2 at 3.72 and 4 at 3.80 Å) and 6 Ba (4 at 4.12 and 2 at 4.23 Å)", "Ba2": "6 Cu (1 at 3.24, 2 at 3.46 and 3 at 3.49 Å), 7 Ba (1 at 3.53 and 6 at 4.08 to 4.23 Å) and 4 Si (2 at 3.62 and 2 at 3.67 Å)", "Cu1": "2 Si at 2.35 Å, 1 Cu at 2.46 Å and 6 Ba at 3.24 to 3.49 Å", "Cu2": "3 Si (1 at 2.42 and 2 at 2.55 Å), 3 Cu (2 at 2.45 and 1 at 2.46 Å) and 4 Ba (1 at 3.20, 2 at 3.42 and 1 at 3.49 Å)", "Si": "5 Cu (2 at 2.35, 1 at 2.42 and 2 at 2.55 Å) and 7 Ba at 3.62 to 3.80 Å"}, "lowest_mixture_of_other_formulas": [{"formula": "BaCu2Si", "space_group": "P6_3/mmc", "share_of_atoms": 0.444, "formation_energy_eV_per_atom": -0.295, "structure_is_from": "Alexandria"}, {"formula": "Ba2Si", "space_group": "Pnma", "share_of_atoms": 0.333, "formation_energy_eV_per_atom": -0.448, "structure_is_from": "the Materials Project"}, {"formula": "Cu", "share_of_atoms": 0.222}], "energy_above_that_mixture_meV_per_atom": 47}, "notes_on_the_results": {"notes": ["The relaxed crystal is itself among the listed phases, one from Alexandria.", "No lower state came from starting with parallel or opposed spins."]}, "run_times": {"relaxation_and_ground_state": ["The learned potential PET-MAD, first guess at the structure, which DFT may not use (9 atoms): 11 s on 4 vCPUs (AMD EPYC).", "r²SCAN single point, 4 runs (9 atoms): from 13 s (162 k-points, light settings) to 17 s (48 k-points, spin-polarised) on 4 vCPUs (AMD EPYC), summing to 57 s.", "r²SCAN single point, 9 runs: from 8 s (9 atoms, 162 k-points, spin-polarised, light settings) to 23 s (18 atoms, 96 k-points, spin-polarised, light settings) on 16 vCPUs (AMD EPYC), summing to 1.9 min.", "r²SCAN relaxation, 2 runs (9 atoms, 5 steps): 12 s (200 k-points) and 22 s (450 k-points) on 16 vCPUs (AMD EPYC).", "r²SCAN single point with band energies (9 atoms, 200 k-points, bands at 315 k-points): 17 s on 16 vCPUs (AMD EPYC).", "Together these used 49 vCPU-minutes."]}}